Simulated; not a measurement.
{"formula": "Y3AgAu", "space_group": "Cmcm", "property": "Mössbauer parameters", "of": {"nucleus": "197Au"}, "method": {"name": "r²SCAN", "program": "dft", "known_error": "Those of linear gold(I) were 11 to 38% too small, and those of square-planar gold(III) up to 1.9 mm/s off, most of all where the measured one is near zero. These runs use the DFT code's usual PAW data, as the ground state did."}, "notes": ["The hyperfine field rests on the calculated magnetic order, leaves out its orbital and dipolar parts, which can be as large, and isn't given as a value. It has hardly been tested at this nucleus, and may be several times off.", "Spin–orbit coupling is left out, which can move the gradients at and beside Au. In our tests it moved some heavy elements' by next to nothing, and Bi's in Bi₂Se₃ by over half.", "The gradients are those of the magnetic state, whose order, uneven filling of the orbitals or slight distortion can give a site a gradient or an asymmetry that the structure's symmetry forbids.", "The line was fitted to shifts from −1.47 to +2.45 mm/s, so one outside that range may be further off.", "The remaining notes are on the crystal's structure and ground state.", "r²SCAN can give a metal moments that are too large, or that the real one lacks, and can choose the wrong order."], "values": {"sites": {"Au": {"isomer_shift_mm_per_s": null, "quadrupole_splitting_mm_per_s": -0.24, "Vzz_1e21_V_per_m2": -2.19, "asymmetry": 0.33, "Vzz_axis": "along b", "contact_hyperfine_field_T": null}}}, "structure": {"cell": {"a": 5.104, "b": 19.49, "c": 5.105}, "sites": [["Y", "4c", 0, 0.0659, 0.25], ["Y", "4c", 0, 0.2498, 0.25], ["Y", "4c", 0, 0.4333, 0.25], ["Ag", "4c", 0, 0.8449, 0.25], ["Au", "4c", 0, 0.6579, 0.25]], "relaxed_in": "r²SCAN", "starting_structure": "a calculated one from the Alexandria database"}, "ground_state": {"method": "r²SCAN", "program": "dft", "energy_above_hull_meV_per_atom": 60, "magnetic_order": "antiferromagnetic"}, "notes_on_the_results": {"notes": ["The parameters are for atoms at rest. Velocities are for the γ ray of 77.3 keV. The splitting has the sign of eQVzz, for the ground level's tabulated quadrupole moment Q of +547 mb (Stone, IAEA, INDC(NDS)-0833, 2021).", "At Au the isomer shift comes out as +5.88 mm/s.", "At Au, a coarser mesh of k-points changes the quadrupole splitting by 0.03 mm/s.", "At Au the calculation gives a contact hyperfine field of size 11.5 T.", "By Löwdin's projections in the DFT code, Au's d orbitals hold 9.59 electrons, and dxy + dx²−y² − (dxz + dyz)/2 − dz² is 0.00, with z along the axis of Vzz. These counts move charge from anions to cations, so they compare only between sites with like neighbours, and to about 0.03 electron. A positive imbalance makes Vzz more positive, but uneven p orbitals, which aren't counted, often outweigh it.", "The isomer shift is against a source in Pt, from the density at the nucleus by a straight line that is fitted to the measured shifts of 12 sites. It misses those by nearly a fifth of their range, so the shift isn't given as a value."]}, "run_times": {"this_property": ["r²SCAN single point with electric field gradients (20 atoms, 420 k-points, spin-polarised): 2.1 min on 16 vCPUs (Intel Xeon).", "r²SCAN single point with electric field gradients on a coarser k-mesh as a check (20 atoms, 196 k-points, spin-polarised): 50 s on 16 vCPUs (Intel Xeon).", "r²SCAN single point (20 atoms, 192 k-points, spin-polarised): 89 s on 16 vCPUs (AMD EPYC).", "Together these used 71 vCPU-minutes."]}}